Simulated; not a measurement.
{"formula": "Sc4Ir3Ag", "space_group": "P4/mmm", "property": "electric field gradients and quadrupole couplings", "method": {"name": "r²SCAN", "program": "dft", "known_error": "These runs use's own PAW data, which differ from the ground state's."}, "notes": ["The gradients are for atoms at rest. Vzz is the tensor's principal value of largest size. A coupling is the size of eQVzz/h, for the isotope's tabulated quadrupole moment Q (Stone, IAEA, INDC(NDS)-0833, 2021). A site's number counts its element's sites in the structure's order.", "Spin–orbit coupling is left out, which can move the gradients at and beside Ir. In our tests it moved some heavy elements' by next to nothing, and Bi's in Bi₂Se₃ by over half."], "caution": "Some of these results are doubtful; see the notes after them.", "structure": {"cell": {"a": 3.176, "c": 13.823}, "sites": [["Sc", "2g", 0, 0, 0.1185], ["Sc", "2g", 0, 0, 0.3565], ["Ir", "1c", 0.5, 0.5, 0], ["Ir", "2h", 0.5, 0.5, 0.241], ["Ag", "1d", 0.5, 0.5, 0.5]], "relaxed_in": "r²SCAN", "starting_structure": "a guess, made by putting other elements into another crystal's structure, and relaxing or resizing it with learned potentials"}, "values": {"sites": {"Sc1": {"Vzz_1e21_V_per_m2": -0.61, "asymmetry": 0.0, "isotope": "45Sc", "quadrupole_coupling_size_MHz": 3.24, "highest_NQR_line_MHz": 0.695}, "Sc2": {"Vzz_1e21_V_per_m2": -0.33, "asymmetry": 0.0, "isotope": "45Sc", "quadrupole_coupling_size_MHz": 1.76, "highest_NQR_line_MHz": 0.377}, "Ir1": {"Vzz_1e21_V_per_m2": 4.1, "asymmetry": 0.0, "Vzz_axis": "along c", "isotope": "191Ir", "quadrupole_coupling_size_MHz": 80.9, "highest_NQR_line_MHz": 40.5}, "Ir2": {"Vzz_1e21_V_per_m2": 1.78, "asymmetry": 0.0, "Vzz_axis": "along c", "isotope": "191Ir", "quadrupole_coupling_size_MHz": 35.1, "highest_NQR_line_MHz": 17.5}, "Ag": {"Vzz_1e21_V_per_m2": 3.28, "asymmetry": 0.0}}}, "ground_state": {"method": "r²SCAN", "program": "dft", "energy_above_hull_meV_per_atom": 0, "magnetic_order": "none"}, "notes_on_the_results": {"notes": ["At Ir2, a coarser mesh of k-points changes the gradient by 6%.", "By Löwdin's projections in the DFT code, Ir1's d orbitals hold 8.12 electrons, and dxy + dx²−y² − (dxz + dyz)/2 − dz² is −0.05, with z along the axis of Vzz; Ir2's d orbitals hold 8.11 electrons, and dxy + dx²−y² − (dxz + dyz)/2 − dz² is −0.07, with z along the axis of Vzz. These counts move charge from anions to cations, so they compare only between sites with like neighbours, and to about 0.03 electron. A positive imbalance makes Vzz more positive, but uneven p orbitals, which aren't counted, often outweigh it.", "The gradient at Ir1 and Ir2 is less sure than the known error says.", "At Sc1, Sc2 and Ag, a coarser mesh of k-points may change the gradient by up to a quarter, or by 0.04 × 10²¹ V/m² where it is small."]}, "run_times": {"this_property": ["r²SCAN single point with electric field gradients (8 atoms, 2,704 k-points): 2.1 min on 4 vCPUs (Intel Xeon).", "r²SCAN single point with electric field gradients on a coarser k-mesh as a check (8 atoms, 1,350 k-points): 42 s on 4 vCPUs (Intel Xeon).", "r²SCAN single point (8 atoms, 676 k-points): 23 s on 4 vCPUs (AMD EPYC).", "Together these used 13 vCPU-minutes."]}}